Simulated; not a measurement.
{"formula": "PbTa4O11", "space_group": "R32", "property": "spontaneous polarisation and its reversal", "method": {"name": "the symmetry of the structure as r²SCAN relaxed it, within 0.03 Å", "program": "dft", "known_error": "A shallow polar well can be lost in this method, as that of SbSI, a real ferroelectric, was in our tests."}, "notes": ["The values leave out spin–orbit coupling.", "The remaining notes are on the crystal's structure and ground state.", "In a wide-gap oxide of Ti, V, Nb, Ta, Mo or W, the gap in r²SCAN is typically 0 to 15% below the measured edge of absorption, by our tests."], "values": {"spontaneous_polarisation_μC_per_cm2": 0}, "structure": {"cell": {"a": 6.245, "c": 36.943}, "sites": [["Pb", "6c", 0, 0, 0.082], ["Ta", "6c", 0, 0, 0.2506], ["Ta", "9d", 0.3683, 0, 0], ["Ta", "9e", 0.6429, 0, 0.5], ["O", "6c", 0, 0, 0.1562], ["O", "6c", 0, 0, 0.3434], ["O", "9d", 0.7511, 0, 0], ["O", "9e", 0.2439, 0, 0.5], ["O", "18f", 0.0257, 0.2687, 0.2811], ["O", "18f", 0.0518, 0.7718, 0.7817]], "relaxed_in": "r²SCAN", "starting_structure": "a measured one from the Crystallography Open Database"}, "ground_state": {"method": "r²SCAN", "program": "dft", "energy_above_hull_meV_per_atom": 0, "magnetic_order": "none"}, "notes_on_the_results": {"notes": ["The polar starting structure relaxes into one that isn't polar, and so has nothing to reverse.", "The remaining notes are on the crystal's structure and ground state.", "The crystal's relaxation began in space group R3 with 32 atoms in the primitive cell, and ended within 0.03 Å of the higher symmetry of space group R32."]}}